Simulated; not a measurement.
{"formula": "TlGaTe2", "space_group": "I4/mcm", "property": "sound speeds, the Debye temperature, and rough estimates of the thermal conductivity", "method": {"name": "Christoffel's equation for sound, starting from the crystal as relaxed in r²SCAN", "program": "VASP 6.6.1", "run_in": "r²SCAN", "by_quantity": ["Debye temperature, longitudinal speed of sound, transverse speed of sound: r²SCAN, from the elastic constants"], "in_general": "The elastic constants, from strained cells in the ground state's own method, give the speeds and the Debye temperature. Cahill's model gives the conductivity of a glass, and Slack's formula a rough one for the crystal, with no scattering calculated and the anharmonicity guessed from Poisson's ratio. In our test on 51 measured crystals, with r²SCAN's elastic constants, Slack's was typically off by a factor of 2.6, either way. The ground state's own program gives the stresses. Our own scripts fit the elastic constants to them, and apply the published formulas."}, "values": {"longitudinal_sound_speed_of_a_polycrystal_in_km/s": 2.51, "shear_sound_speed_of_a_polycrystal_in_km/s": 1.42, "Debye_mean_of_the_sound_speeds_in_km/s": 1.56, "highest_sound_speed_in_any_direction_in_km/s": 3.11, "lowest_sound_speed_in_any_direction_in_km/s": 1.19, "acoustic_impedance_of_a_polycrystal_in_MRayl": 17.3, "Debye_temperature_from_the_elastic_constants_in_K": 147, "least_lattice_thermal_conductivity_at_300_K_by_Cahill's_model_in_W/(m_K)": 0.29, "lattice_thermal_conductivity_at_300_K_by_Slack's_formula_in_W/(m_K)": 1.5}, "structure": {"cell": {"a": 8.592, "c": 6.888}, "sites": [["Tl", "4a", 0, 0, 0.25], ["Ga", "4b", 0, 0.5, 0.25], ["Te", "8h", 0.1665, 0.6665, 0]], "relaxed_in": "r²SCAN", "starting_structure": "a measured one from the Crystallography Open Database"}, "notes_on_the_results": {"notes": ["Sound, from the elastic constants by VASP's r²SCAN: in a polycrystal 2.51 km/s lengthwise and 1.42 in shear, from a bulk modulus of 24.7 GPa, a shear modulus of 14.0 GPa and a density of 6.91 g/cm³. Its acoustic impedance is 17.3 MRayl.", "The three waves' speeds in km/s are 2.30, 1.44 and 1.33 along a; 3.11, 1.44 and 1.44 along c. Over all directions they range from 1.19 to 3.11.", "Debye temperature: 147 K, from a mean speed of 1.56 km/s, which is over the single crystal's directions and weights the slowest waves most.", "Cahill's model gives 0.29 W/(m K) at 300 K for the conductivity that its lattice would have as a glass, which is roughly the least that it could have.", "Slack's formula gives 1.5 W/(m K) at 300 K, for 8 atoms in the primitive cell and a Grüneisen parameter of 1.56, which is only guessed from Poisson's ratio, 0.26. No scattering of phonons was calculated."]}, "run_times": {"this_calculation": ["The learned potential PET-OMat, finite-difference Hessian to precondition DFT's relaxation, 5 runs (8 atoms): 11 to 12 s each on 4 vCPUs (AMD EPYC), summing to 58 s.", "VASP, r²SCAN relaxation in a fixed cell for the elastic constants, 5 runs (8 atoms, 192 k-points): from 3.8 min (1 step) to 11 min (3 steps) on 16 vCPUs, summing to 44 min.", "Together these used 12 vCPU-hours."]}}